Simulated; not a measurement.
{"formula": "LaZn2Ga4", "space_group": "Cmmm", "property": "orbital make-up of the electronic states", "method": {"name": "r²SCAN, with Löwdin's projections of the states", "program": "our DFT code", "known_error": "In our tests on 61 crystals, our DFT code and VASP agreed within 0.05 eV on a centre and 1 point on a share nine times in ten, but another choice of orbitals often changes a share by 10 to 60% of itself, and typically moves a centre by 0.1 eV, or by 0.3 for an early metal's d and 0.7 for a metal's p."}, "notes": ["Our DFT code projects the states on free atoms' orbitals, made orthogonal by Löwdin's method, and our own script averages over energy, so counts and shares are approximate.", "A shell's centre is the mean energy of the middle 80% of its filled states, over all its element's atoms, and its marks are the means around their 10% and 90% points. Its count includes its share of the bonds, so a formally empty shell has one too.", "In our tests against measurement (in arXiv:1505.05245 and arXiv:2007.11150), r²SCAN put the d states of Zn and Cd 1.6 to 3.2 eV too high.", "Energies are from the Fermi level, and states are counted down to −12 eV, or −17 for La 5d, Zn 3d, Ga 4s and Ga 4p. A shell may have gaps between its marks, so its centre is a mean and needn't be a level. Weight in a distant band can pull a mark far out, and the centre too.", "Densities of states are of both spins, and are converged to about 5%, except beside narrow peaks and in dips. Those at the Fermi level are averaged over about 0.1 eV, so beside a steep edge they take in its tail.", "The rest of the states lies in shells that aren't named, such as most elements' outer s, or in no orbital, as between the atoms. Most metals' empty p shells aren't projected on, so their neighbours' counts and shares take in part of that weight.", "The d shell of La is wide enough to take in part of the neighbours' states, so its weight in the filled states and at the Fermi level can be too high.", "The f shell of La is empty in the free atom, so its count is mixed in from other states, and its weight in the filled states and at the Fermi level depends much on the projection."], "structure": {"cell": {"a": 4.645, "b": 12.542, "c": 4.592}, "sites": [["La", "2a", 0, 0, 0], ["Zn", "4j", 0, 0.4043, 0.5], ["Ga", "4i", 0, 0.3051, 0], ["Ga", "4j", 0, 0.1847, 0.5]], "relaxed_in": "r²SCAN", "starting_structure": "a calculated one from the Alexandria database"}, "values": {"filled_shells": {"La 5d": {"electrons_per_atom": 2.4, "centre_eV": -2.4, "lower_mark_eV": -6.5, "upper_mark_eV": -0.5}, "La 4f": {"electrons_per_atom": 0.2, "centre_eV": -1.44, "lower_mark_eV": -4.6, "upper_mark_eV": -0.1}, "Zn 3d": {"electrons_per_atom": 9.9, "centre_eV": -7.78, "lower_mark_eV": -8.2, "upper_mark_eV": -7.4}, "Ga 4s": {"electrons_per_atom": 1.2, "centre_eV": -5.96, "lower_mark_eV": -10.2, "upper_mark_eV": -1.8}, "Ga 4p": {"electrons_per_atom": 2.2, "centre_eV": -3.74, "lower_mark_eV": -8.8, "upper_mark_eV": -0.7}}, "states_at_the_fermi_level_per_eV_per_atom": 0.34, "mean_states_per_eV_per_atom_in_ranges_from_the_fermi_level": {"−1.5 to 0 eV": 0.37, "−0.3 to 0 eV": 0.35, "0 to 0.3 eV": 0.3, "0 to 1.5 eV": 0.44}, "shares_at_the_fermi_level_percent": {"Ga 4p": 49, "La 5d": 21, "Ga 4s": 13, "La 4f": 6, "Zn 3d": 1, "the rest": 10}, "states_at_the_fermi_level_per_eV_per_atom_of_its_element": {"La 5d": 0.52, "La 4f": 0.14, "Zn 3d": 0.013, "Ga 4s": 0.076, "Ga 4p": 0.29}}, "ground_state": {"method": "r²SCAN", "program": "our DFT code", "energy_above_hull_meV_per_atom": 101, "magnetic_order": "none"}, "notes_on_the_results": {"notes": ["Within 1.5 eV of the Fermi level the density of states, per eV and atom and averaged over about 0.1 eV, is highest (0.87) at the upper end of that range. Within 1.5 eV of the Fermi level it is lowest (0.27) at +0.30 eV."]}, "run_times": {"this_property": ["Our DFT code, r²SCAN single point with density of states (7 atoms, 8×8×8 k-mesh, 3,150-point k-mesh for the density of states): 16 s on 16 vCPUs (AMD EPYC)."]}}